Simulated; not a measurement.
{"formula": "CeNI", "space_group": "P4/nmm", "property": "effective masses", "method": {"name": "r²SCAN+rVV10 without spin–orbit coupling or phonons, as the bare bands' conductivity masses, averaged over each edge's carriers at 300 K", "program": "The DFT code and BoltzTraP2 26.3.1"}, "notes": ["A carrier's mass is the harmonic mean over directions.", "The distance to the next band is the least at one k-point, among the states within 0.1 eV of the edge.", "Spin–orbit coupling on its heavy atoms can change the masses markedly.", "Spin–orbit coupling splits a degenerate valence top, and can make the holes' density-of-states mass lighter.", "Values are capped at 50 mₑ. A heavier mass is only rough, and the interpolation's noise can make it far too light.", "The remaining notes are on the crystal's structure and ground state.", "The gap in r²SCAN+rVV10 is typically 20 to 30% too narrow, by our tests.", "With spin–orbit coupling a gap in r²SCAN+rVV10 is usually too narrow, so it needn't be nearer the real one than the gap without."], "caution": "Some of these results are doubtful; see the notes after them.", "structure": {"origin_choice": 2, "cell": {"a": 3.997, "c": 9.188}, "sites": [["Ce", "2c", 0.25, 0.25, 0.1205], ["N", "2a", 0.75, 0.25, 0], ["I", "2c", 0.25, 0.25, 0.6694]], "relaxed_in": "r²SCAN+rVV10", "starting_structure": "a calculated one from the Alexandria database"}, "values": {"electron_mass_mₑ": 19, "electron_masses_by_direction_mₑ": {"in the ab plane": 15, "along c": "over 50"}, "electron_density_of_states_mass_mₑ": 19, "effective_density_of_conduction_states_at_300_K_per_cm3": 2.2e+21, "conduction_bottom_at": "Γ", "distance_to_the_next_conduction_band_eV": 0.0, "hole_mass_mₑ": 0.96, "hole_masses_by_direction_mₑ": {"in the ab plane": 0.85, "along c": 1.3}, "hole_density_of_states_mass_mₑ": 1.7, "effective_density_of_valence_states_at_300_K_per_cm3": 5.4e+19, "valence_top_at": "Γ", "distance_to_the_next_valence_band_eV": 0.0}, "ground_state": {"method": "r²SCAN+rVV10", "program": "dft", "energy_above_hull_meV_per_atom": 0, "magnetic_order": "none"}, "notes_on_the_results": {"notes": ["Electrons, whose edge lies at Γ: 14.8 mₑ in the ab plane and 51 along c, with a harmonic mean of 19.4. Their density-of-states mass, with all bands and valleys, is 19.5 mₑ. At the edge's own wavevector, the next band lies 0.06 eV higher. Among the states within 0.1 eV of the edge, that vertical distance falls to zero.", "Two bands meet at the valence top, to within 5 meV.", "With spin–orbit coupling the conduction bottom is at Z, so the electrons' masses may differ from these.", "The conduction band may be cerium's 4f, which r²SCAN misplaces."], "on_the_method": {"known_error": "We have no test on bands as narrow as its electrons', whose masses depend strongly on the functional, and whose real carriers often hop as small polarons."}}, "run_times": {"this_property": ["r²SCAN+rVV10 single point with band energies, 4 runs (6 atoms, 64 k-points): from 9 s (bands at 42 k-points) to 18 s (bands at 50 k-points) on 4 vCPUs (Intel Xeon), summing to 46 s.", "r²SCAN+rVV10 single point with band energies, 3 runs (6 atoms, 64 k-points): from 4 s (bands at 221 k-points) to 9 s (bands at 320 k-points) on 16 vCPUs, summing to 20 s.", "BoltzTraP2, band interpolation and Boltzmann transport (6 atoms, 15 bands, 395 irreducible k-points): 21 s on 4 vCPUs (Intel Xeon).", "Together these used 9.8 vCPU-minutes."]}}